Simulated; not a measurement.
{"formula": "UCu4Ag", "space_group": "F-43m", "property": "relaxed structure and formation energy", "method": {"name": "r²SCAN", "program": "dft", "known_error": "On compounds of Pa to Cm in our tests, with or without rVV10, it missed over 50 measured formation enthalpies by 0.07 to 0.08 eV per atom and 147 volumes by 2.2% on average."}, "notes": ["A learned potential took the relaxation's first steps, and DFT finished it. No distortion of lower symmetry was looked for, except any that an order of spins or orbitals brings, so the crystal may be unstable against one.", "The values with spin–orbit coupling rest on a further run, with no atom moved and the spins started along c. All the others leave it out. With Pa to Cm we haven't tested the coupling's effect on the formation energy, which can differ much between functionals.", "The hull is built from a list of measured and predicted phases of these elements, in the same method. Most of those were relaxed by a learned potential and then loosely by DFT, which in a few left the potential's cell as it was.", "In our tests the cohesive energies of 22 transition metals missed by 0.4 eV per atom on average, and a compound carries its elements' errors in proportion.", "In our tests the cohesive energies of Th to Cm missed by up to 1 eV per atom.", "The states at the Fermi level are averaged over about 0.1 eV.", "The formation energy is relative to α-U, fcc Cu and fcc Ag.", "Our list of phases has no other structure of this formula, so none was compared.", "A partly filled 5f shell has several states in r²SCAN, and a calculation can end in one that is up to 0.1 eV per atom above the lowest, with another gap and another ranking of the magnetic orders. In our tests, r²SCAN's volumes for metals with moments on uranium ran from 4% too small to 7% too large.", "The moments on uranium are the spins alone, without the orbital moment, which opposes the spin and is usually as large or larger. The real moments on uranium, and their order, may be quite different, and in many such metals they vanish.", "Uranium has no stable isotope, so this crystal is radioactive.", "DFT can miss strong correlation in the 5f bands of uranium, so the real states at the Fermi level may be quite different.", "r²SCAN can give a metal moments that are too large, or that the real one lacks, and can choose the wrong order."], "structure": {"cell": {"a": 7.143}, "sites": [["U", "4a", 0, 0, 0], ["Cu", "16e", 0.6237, 0.6237, 0.6237], ["Ag", "4c", 0.25, 0.25, 0.25]], "relaxed_in": "r²SCAN", "before_relaxation": {"source": "a calculated one from the Materials Project", "space_group": "F-43m", "cell": {"a": 7.156}, "sites": [["U", "4a", 0, 0, 0], ["Cu", "16e", 0.6239, 0.6239, 0.6239], ["Ag", "4c", 0.25, 0.25, 0.25]]}}, "values": {"formation_energy_eV_per_atom": -0.006, "energy_above_hull_meV_per_atom": 0, "cohesive_energy_eV_per_atom": 3.99, "band_gap_eV": 0.0, "states_at_fermi_level_per_eV_per_atom": 0.64, "unenhanced_sommerfeld_coefficient_mJ_per_K2_per_mol_of_atoms": 1.52, "density_g_per_cm3": 10.93, "volume_Å3_per_atom": 15.19, "magnetic_order": "antiferromagnetic", "kind_of_order_is_decided_in_this_method": true, "net_moment_μB_per_formula_unit": 0.0, "formation_energy_with_spin_orbit_eV_per_atom": -0.015, "band_gap_with_spin_orbit_eV": 0.0, "states_at_fermi_level_with_spin_orbit_per_eV_per_atom": 0.74, "dimensions_of_bonding": 3, "is_polar": false, "nearest_neighbours_Å": {"Cu–Cu": 2.5, "Cu–Ag": 2.96, "U–Cu": 2.96}, "neighbours": {"U": "12 Cu at 2.96 Å and 4 Ag at 3.09 Å", "Cu": "6 Cu (3 at 2.50 and 3 at 2.55 Å), 3 Ag at 2.96 Å and 3 U at 2.96 Å [icosahedron]", "Ag": "12 Cu at 2.96 Å and 4 U at 3.09 Å"}, "lowest_mixture_of_other_formulas": [{"formula": "Cu", "share_of_atoms": 0.667}, {"formula": "Ag", "share_of_atoms": 0.167}, {"formula": "U", "share_of_atoms": 0.167}], "energy_above_that_mixture_meV_per_atom": -6}, "measured": ["Measured: Sommerfeld coefficient 51.7 mJ/(K²·mol of atoms) (from linear specific heat below 0.6 K).", "Measured: Sommerfeld coefficient 51.7 mJ/(K²·mol of atoms).", "Measured: band gap 0 eV (a metal, no gap)."], "notes_on_the_results": {"notes": ["The relaxed crystal is itself among the listed phases, one from the Materials Project, and the Materials Project or the COD lists a sample in its space group."]}, "run_times": {"relaxation_and_ground_state": ["r²SCAN single point, 7 runs: from 10 s (6 atoms, 8×8×8 k-mesh, light settings) to 1.8 min (12 atoms, 256 k-points, spin-polarised, light settings) on 4 vCPUs (AMD EPYC), summing to 5.6 min.", "r²SCAN single point, 3 runs (spin-polarised): from 49 s (12 atoms, 512 k-points) to 2.9 min (24 atoms, 256 k-points) on 16 vCPUs (AMD EPYC), summing to 4.5 min.", "r²SCAN relaxation (6 atoms, 432 k-points, spin-polarised, 4 steps): 71 s on 4 vCPUs (AMD EPYC).", "r²SCAN relaxation (12 atoms, 512 k-points, spin-polarised, 5 steps): 3.4 min on 16 vCPUs (AMD EPYC).", "r²SCAN single point with band energies (24 atoms, 256 k-points, bands at 70 k-points, spin-polarised): 3.7 min on 16 vCPUs (AMD EPYC).", "r²SCAN single point with density of states (24 atoms, 75 k-points, 600-point k-mesh for the density of states, spin-polarised): 1.7 min on 16 vCPUs (AMD EPYC).", "r²SCAN+SOC single point with density of states (24 atoms, 75 k-points, 600-point k-mesh for the density of states): 36 min on 16 vCPUs (AMD EPYC).", "Together these used 14 vCPU-hours."]}}